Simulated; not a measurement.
{"formula": "C18H10Br2N2O4", "space_group": "P2_1/c", "property": "orbital make-up of the electronic states", "method": {"name": "r²SCAN+rVV10, with Löwdin's projections of the states", "program": "our DFT code", "known_error": "In our tests on 61 crystals, our DFT code and VASP agreed within 0.05 eV on a centre and 1 point on a share nine times in ten, but another choice of orbitals often changes a share by 10 to 60% of itself, and typically moves a centre by 0.1 eV, or by 0.3 for an early metal's d and 0.7 for a metal's p."}, "notes": ["Our DFT code projects the states on free atoms' orbitals, made orthogonal by Löwdin's method, and our own script averages over energy, so counts and shares are approximate.", "A shell's centre is the mean energy of the middle 80% of its filled states, over all its element's atoms, and its marks are the means around their 10% and 90% points. Its count includes its share of the bonds, so a formally empty shell has one too.", "Energies are from the valence-band top, and states are counted down to −12 eV. A shell may have gaps between its marks, so its centre is a mean and needn't be a level. Weight in a distant band can pull a mark far out, and the centre too.", "The shares of the highest filled and the lowest empty state are means over any states that are degenerate with them. Those within 0.3 eV can differ, since a flatter band nearby can outweigh that state.", "The rest of the states lies in shells that aren't named, such as most elements' outer s, or in no orbital, as between the atoms.", "These states are calculated without spin–orbit coupling, which would split Br 4p."], "caution": "Some of these results are doubtful; see the notes after them.", "structure": {"cell": {"a": 12.166, "b": 3.802, "c": 17.828, "beta": 113.06}, "sites": [["C", "4e", 0.0106, 0.1537, 0.0761], ["C", "4e", 0.0938, 0.009, 0.9707], ["C", "4e", 0.1091, 0.1802, 0.051], ["C", "4e", 0.2996, 0.524, 0.855], ["C", "4e", 0.3096, 0.6781, 0.7888], ["C", "4e", 0.3999, 0.5098, 0.9302], ["C", "4e", 0.4187, 0.6694, 0.2943], ["C", "4e", 0.4821, 0.1787, 0.1346], ["C", "4e", 0.4881, 0.1574, 0.5648], ["H", "4e", 0.2164, 0.0913, 0.3515], ["H", "4e", 0.2335, 0.6869, 0.7311], ["H", "4e", 0.2561, 0.1685, 0.9825], ["H", "4e", 0.3974, 0.0677, 0.1296], ["H", "4e", 0.4223, 0.5443, 0.2407], ["O", "4e", 0.1829, 0.024, 0.9479], ["O", "4e", 0.2034, 0.1671, 0.5889], ["N", "4e", 0.3906, 0.1433, 0.4953], ["Br", "4e", 0.029, 0.1532, 0.6775]], "relaxed_in": "r²SCAN+rVV10", "starting_structure": "a measured one from the Crystallography Open Database"}, "values": {"filled_shells": {"C 2p": {"electrons_per_atom": 2.6, "centre_eV": -5.13, "lower_mark_eV": -9.6, "upper_mark_eV": -1.0}, "H 1s": {"electrons_per_atom": 0.6, "centre_eV": -5.95, "lower_mark_eV": -10.0, "upper_mark_eV": -3.2}, "O 2p": {"electrons_per_atom": 4.5, "centre_eV": -4.45, "lower_mark_eV": -9.0, "upper_mark_eV": -1.1}, "N 2p": {"electrons_per_atom": 3.5, "centre_eV": -4.38, "lower_mark_eV": -9.7, "upper_mark_eV": -0.9}, "Br 4p": {"electrons_per_atom": 5.0, "centre_eV": -2.53, "lower_mark_eV": -5.7, "upper_mark_eV": -0.8}}, "shares_within_0.3_eV_of_the_valence_band_top_percent": {"C 2p": 65, "Br 4p": 16, "O 2p": 10, "N 2p": 8, "the rest": 1}, "shares_within_0.3_eV_of_the_conduction_band_bottom_percent": {"C 2p": 54, "O 2p": 43, "Br 4p": 1, "the rest": 2}, "shares_of_the_highest_filled_state_percent": {"C 2p": 46, "Br 4p": 35, "O 2p": 18, "the rest": 1}, "shares_of_the_lowest_empty_state_percent": {"C 2p": 54, "O 2p": 43, "Br 4p": 1, "the rest": 2}}, "ground_state": {"method": "r²SCAN+rVV10", "program": "our DFT code", "energy_above_hull_meV_per_atom": 320, "magnetic_order": "none"}, "notes_on_the_results": {"notes": ["What a shell has below the lowest energy that is counted, as in the 2s bands of N, O and F, is left out, so its count can be short. That limit may run through a band here, so the marks and centres of H 1s may depend on it.", "The remaining notes are on the crystal's structure and ground state.", "The crystal's relaxation began in space group P2_1 with 72 atoms in the primitive cell, and ended within 0.03 Å of the higher symmetry of space group P2_1/c.", "In our tests on crystals of molecules, so narrow a gap in r²SCAN+rVV10 was typically 25 to 40% narrower than HSE06's, which may itself be too narrow."]}, "run_times": {"this_property": ["Our DFT code, r²SCAN+rVV10 single point with density of states (72 atoms, 63 k-points, 300-point k-mesh for the density of states): 8.5 min on 16 vCPUs (Intel Xeon)."]}}